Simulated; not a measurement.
{"formula": "VW", "space_group": "Pm-3m", "property": "optical response and colour of a metal", "method": {"name": "r²SCAN", "program": "dft", "known_error": "In our tests on 21 metals, its reflectance near 633 nm missed the measured one by 4 percentage points in the median, but by 19 to 28 in copper, TiN and AuAl₂, and in an earlier test by 38 in VN."}, "notes": ["The spectrum is that of independent particles, without local fields or spin–orbit coupling. The free electrons' damping isn't calculated, but taken as 0.1 eV. The transitions between bands are smeared by 0.1 eV, and their lifetimes, which would smooth peaks and dips, are left out.", "A reflectance is a flat surface's at normal incidence, and the colour is that of its mirror reflection in daylight. They and ε are means over polarisations. The film is free-standing and has that mean ε, and the sunlight is AM1.5G. The sphere is far smaller than the wavelength, and a value for a range is a mean over photon energy.", "The lowest plasmon is taken as the first energy at which ε₁ rises through zero with an ε₂ under 2, or under 5 if that zero is sharp. The strongest peak of energy loss can lie far higher. Over 8 eV ε₁ often grazes zero, so the plasmon can be many eV wide, and another zero could have counted. Its energy hasn't been tested against measurement."], "values": {"unscreened_plasma_energy_of_free_electrons_eV": 7.79, "lowest_plasmon_eV": 12.11, "interband_onset_eV": null, "reflectance_percent": {"450 nm": 55, "550 nm": 56, "633 nm": 56, "650 nm": 55}, "permittivity_at_633_nm": {"ε1": 2.5, "ε2": 25}, "interband_ε2": {"0.5 eV": 25, "0.75 eV": 23, "1 eV": 25, "1.25 eV": 23, "1.5 eV": 25, "2 eV": 25, "3 eV": 20, "5 eV": 26}, "colour_CIELAB": {"L*": 80, "a*": 0, "b*": 1, "C*": 1}, "sunlight_absorbed_by_an_opaque_piece_percent": 35, "daylight_through_a_10_nm_film_percent": 18, "absorption_of_a_small_sphere_in_water_um2_per_um3": {"400 to 700 nm": 11, "700 to 1350 nm": 4.9}, "mean_interband_ε2_from_800_to_2500_nm": 24}, "structure": {"cell": {"a": 3.066}, "sites": [["V", "1a", 0, 0, 0], ["W", "1b", 0.5, 0.5, 0.5]], "relaxed_in": "r²SCAN", "starting_structure": "a calculated one from the Open Quantum Materials Database"}, "ground_state": {"method": "r²SCAN", "program": "dft", "energy_above_hull_meV_per_atom": 3, "magnetic_order": "none"}, "notes_on_the_results": {"notes": ["The mean ε₁ first rises through zero at 1.80 eV, but with an ε₂ of 22 that is too damped to count as a plasmon. The lowest zero that is sharp, or has little loss, is the plasmon at 12.11 eV.", "Up to 8 eV, the mean ε₂ of the transitions between bands has a local peak of 28 at 4.9 eV. It is already over 1 at 0.3 eV, the lowest energy that is looked at, so no onset is given. A clear window, in which it stays under 1 just above the plasmon, is looked for only where the plasmon lies under 5 eV.", "Between 0.5 and 5 eV, a small sphere of it in water absorbs with its most prominent peak at 4.52 eV, where its cross-section for each volume is 31 μm² per μm³ and ε is −1.1 + 15i. The sphere's plasmon needs ε₁ near −3.5 and a small ε₂."]}, "run_times": {"this_property": ["r²SCAN single point with independent-particle optics (2 atoms, 2,048 k-points, 20 empty bands, k·p interpolation between the k-points): 14 s on 4 vCPUs (AMD EPYC)."]}}